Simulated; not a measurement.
{"formula": "Rb2EuMgSb2", "space_group": "P-4m2", "property": "electric field gradients and quadrupole couplings", "method": {"name": "r²SCAN+rVV10", "program": "dft", "known_error": "In our tests on 74 crystals, none a known magnet or with a U, 83 quadrupole couplings lay typically 10% from the measured ones, but small ones can be far off, and in four salts with nearly degenerate d orbitals Fe's Mössbauer splittings were mostly 1.6 to 3 times too large."}, "notes": ["The gradients are for atoms at rest. Vzz is the tensor's principal value of largest size. A coupling is the size of eQVzz/h, for the isotope's tabulated quadrupole moment Q (Stone, IAEA, INDC(NDS)-0833, 2021).", "Spin–orbit coupling is left out, which can move the gradients at and beside Eu and Sb. In our tests it moved some heavy elements' by next to nothing, and Bi's in Bi₂Se₃ by over half.", "We haven't compared a gradient at Eu with measurement, so the known error doesn't cover it.", "The gradients are those of the magnetic state, whose order, uneven filling of the orbitals or slight distortion can give a site a gradient or an asymmetry that the structure's symmetry forbids. Where it makes a site's atoms differ, the largest is given. An NQR line leaves out the hyperfine field of that order, which would split it.", "The remaining notes are on the crystal's structure and ground state.", "r²SCAN can make the volume of a compound of divalent Eu 5% too small.", "r²SCAN puts europium's filled 4f states too high, so the real gap may be much wider than r²SCAN's.", "The ground state's two gaps alone don't show whether spin–orbit coupling has inverted the bands.", "With spin–orbit coupling a gap in r²SCAN+rVV10 is usually too narrow, unless the bands are inverted, so it needn't be nearer the real one than the gap without.", "r²SCAN+rVV10 can choose the wrong magnetic order, or give one to a crystal that really has none."], "values": {"sites": {"Rb": {"Vzz_1e21_V_per_m2": -0.98, "asymmetry": 0.09, "isotope": "87Rb", "quadrupole_coupling_size_MHz": 3.17, "highest_NQR_line_MHz": 1.59}, "Eu": {"Vzz_1e21_V_per_m2": 2.78, "asymmetry": 0.0, "isotope": "151Eu", "quadrupole_coupling_size_MHz": 60.6, "highest_NQR_line_MHz": 18.2}, "Mg": {"Vzz_1e21_V_per_m2": 0.76, "asymmetry": 0.0, "isotope": "25Mg", "quadrupole_coupling_size_MHz": 3.68, "highest_NQR_line_MHz": 1.1}, "Sb": {"Vzz_1e21_V_per_m2": -21.4, "asymmetry": 0.68, "Vzz_axis": "at right angles to c", "isotope": "121Sb", "quadrupole_coupling_size_MHz": 281, "highest_NQR_line_MHz": 78.3}}}, "structure": {"cell": {"a": 5.161, "c": 8.558}, "sites": [["Rb", "2g", 0, 0.5, 0.3595], ["Eu", "1a", 0, 0, 0], ["Mg", "1b", 0.5, 0.5, 0], ["Sb", "2g", 0, 0.5, 0.7981]], "relaxed_in": "r²SCAN+rVV10", "starting_structure": "a calculated one from the Open Quantum Materials Database"}, "ground_state": {"method": "r²SCAN+rVV10", "program": "dft", "energy_above_hull_meV_per_atom": 19, "magnetic_order": "antiferromagnetic"}, "notes_on_the_results": {"notes": ["By Löwdin's projections, Sb's p orbital along the axis of Vzz holds 1.52 electrons, and the two across it 1.44 each on average. These counts move charge from anions to cations, so they compare only between sites with like neighbours, and to about 0.03 electron. In our tests an imbalance of under 0.2 electron followed the gradient poorly."]}, "run_times": {"this_property": ["r²SCAN+rVV10 single point with electric field gradients (12 atoms, 96 k-points, spin-polarised): 16 s on 16 vCPUs (AMD EPYC).", "r²SCAN+rVV10 single point (12 atoms, 96 k-points, spin-polarised): 16 s on 16 vCPUs (AMD EPYC).", "Together these used 8.5 vCPU-minutes."]}}